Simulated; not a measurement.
{"formula": "Zr2N2S", "space_group": "P6_3/mmc", "property": "refractive index and optical absorption", "method": {"name": "r²SCAN by independent particles, moved to HSE06's gap, without excitons, local fields, phonons or spin–orbit coupling", "program": "dft", "known_error": "In our tests on 54 crystals with direct gaps over 1.2 eV, it missed the refractive index measured below the gap by 3% on average, while Abbe numbers were about a quarter too high, and absorption near the edge was often only half the measured."}, "notes": ["The onsets share the error of HSE06's gap. In our tests on 150 semiconductors to which it gave 1 to 4 eV, HSE06 missed the measured gap by 0.3 eV on average, and was up to about 1 eV too narrow in ionic ones."], "caution": "Some of these results are doubtful; see the notes after them.", "structure": {"cell": {"a": 3.617, "c": 12.87}, "sites": [["Zr", "4f", "1/3", "2/3", 0.1021], ["N", "4f", "1/3", "2/3", 0.5677], ["S", "2b", 0, 0, 0.25]], "relaxed_in": "r²SCAN", "starting_structure": "a measured one from the Crystallography Open Database"}, "values": {"refractive_index_at_long_wavelengths": 2.82, "electronic_permittivity": 7.93, "refractive_index_at_589_nm": 2.98, "refractive_index_at_589_nm_by_polarisation": {"across c": 2.99, "along c": 2.97}, "birefringence_at_long_wavelengths": 0.012, "birefringence_at_589_nm": 0.024, "abbe_number": null, "onset_of_direct_absorption_at_1_per_μm_eV": 3.32, "onset_above_band_gap_eV": 1.89, "onset_of_direct_absorption_at_10_per_μm_eV": 3.61, "direct_absorption_at_589_nm_per_μm": 0, "efficiency_of_an_ideal_solar_cell_0.5_μm_thick_by_direct_absorption_percent": 1.0}, "ground_state": {"method": "r²SCAN", "program": "dft", "energy_above_hull_meV_per_atom": 0, "magnetic_order": "none"}, "notes_on_the_results": {"notes": ["Every transition is moved up by 0.65 eV, which makes the least direct gap 2.63 eV, as in HSE06. The band gap in HSE06 is 1.43 eV, and without phonons nothing is absorbed between the two.", "The transition across r²SCAN's least direct gap, at K, is forbidden or nearly so: its Kane energy 2|p|²/m is under 0.01 eV. The first transition at that point whose mean Kane energy is 1 eV or more lies 1.79 eV higher.", "Direct absorption that is under 1 per μm, but can still matter in a thick piece, begins at the least direct gap of 2.63 eV.", "The polarisations' onsets lie close together: their spread, from where one reaches 1 per μm to where all do, is 0.03 eV.", "Up to 10 eV, the mean ε₂, smoothed, has peaks of 12 at 5.0 eV, 14 at 5.9 eV and 11 at 7.4 eV.", "The mean index rises by 0.1431 from 656 to 486 nm, for an Abbe number of 13.9, which doesn't count, since the crystal absorbs at or near those wavelengths.", "Sunlight (AM1.5G) offers 31.8 mA/cm² above the band gap of 1.43 eV, of which a film 500 nm thick on a mirror, with no reflection at its front, absorbs 1.0. With only the radiative loss of a perfect absorber with that gap, a film's efficiency would be 1.0%. That counts only direct absorption. With so indirect a gap a real film also absorbs with a phonon's help, as silicon does, and could be far more efficient.", "The remaining notes are on the crystal's structure and ground state.", "At its size, the gap in r²SCAN is typically 20 to 40% too narrow, by our tests, and can be under half the real one."]}, "run_times": {"this_property": ["HSE06 single point with band energies (10 atoms, 192 k-points, bands at 1 k-point): 33 s on 16 vCPUs (AMD EPYC).", "r²SCAN single point with independent-particle optics, 2 runs (10 atoms, 192 k-points): 4 s (1 k-point for the optics, 36 empty bands) and 1.7 min (52 empty bands) on 4 vCPUs (AMD EPYC).", "Together these used 16 vCPU-minutes."]}}